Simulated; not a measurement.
{"formula": "Rb3ScF6", "space_group": "Fm-3m", "property": "orbital make-up of the electronic states", "method": {"name": "r²SCAN, with Löwdin's projections of the states", "program": "our DFT code", "known_error": "In our tests on 61 crystals, our DFT code and VASP agreed within 0.05 eV on a centre and 1 point on a share nine times in ten, but another choice of orbitals often changes a share by 10 to 60% of itself, and typically moves a centre by 0.1 eV, or by 0.3 for an early metal's d and 0.7 for a metal's p."}, "notes": ["Our DFT code projects the states on free atoms' orbitals, made orthogonal by Löwdin's method, and our own script averages over energy, so counts and shares are approximate.", "A shell's centre is the mean energy of the middle 80% of its filled states, over all its element's atoms, and its marks are the means around their 10% and 90% points. Its count includes its share of the bonds, so a formally empty shell has one too.", "What a shell has below the lowest energy that is counted, as in the 2s bands of N, O and F, is left out, so its count can be short.", "Energies are from the valence-band top, and states are counted down to −12 eV, or −17 for Rb 4p. A shell may have gaps between its marks, so its centre is a mean and needn't be a level. Weight in a distant band can pull a mark far out, and the centre too.", "The shares of the highest filled and the lowest empty state are means over any states that are degenerate with them. Those within 0.3 eV can differ, since a flatter band nearby can outweigh that state.", "The d shell of Sc is wide enough to take in part of the neighbours' states, so its weight in the filled states can be too high.", "These states are calculated without spin–orbit coupling, which would split Rb 4p.", "The remaining notes are on the crystal's structure and ground state.", "The gap of a halide in r²SCAN is typically 25 to 35% too narrow, by our tests."], "caution": "Some of these results are doubtful; see the notes after them.", "values": {"filled_shells": {"Rb 4p": {"electrons_per_atom": 6.0, "centre_eV": -7.11, "lower_mark_eV": -7.5, "upper_mark_eV": -6.2}, "Sc 3d": {"electrons_per_atom": 1.1, "centre_eV": -1.41, "lower_mark_eV": -1.6, "upper_mark_eV": -1.3}, "F 2p": {"electrons_per_atom": 5.7, "centre_eV": -0.75, "lower_mark_eV": -1.5, "upper_mark_eV": -0.1}}, "shares_within_0.3_eV_of_the_valence_band_top_percent": {"F 2p": 98, "the rest": 2}, "shares_within_0.3_eV_of_the_conduction_band_bottom_percent": {"F 2p": 1, "the rest": 99}, "shares_of_the_highest_filled_state_percent": {"F 2p": 100}, "shares_of_the_lowest_empty_state_percent": {"the rest": 100}}, "structure": {"cell": {"a": 9.254}, "sites": [["Rb", "4a", 0, 0, 0], ["Rb", "8c", 0.25, 0.25, 0.25], ["Sc", "4b", 0.5, 0.5, 0.5], ["F", "24e", 0.2828, 0, 0]], "relaxed_in": "r²SCAN", "starting_structure": "a calculated one from the Open Quantum Materials Database"}, "ground_state": {"method": "r²SCAN", "program": "our DFT code", "energy_above_hull_meV_per_atom": 30, "magnetic_order": "none"}, "notes_on_the_results": {"notes": ["The highest energy at which Rb 4p holds most of the states is −6.19 eV, and the next band begins 4.45 eV above that.", "The rest of the states lies in shells that aren't named, such as most elements' outer s, or in no orbital, as between the atoms. At the conduction-band bottom it is so large that the named shells are a poor description. Most metals' empty p shells aren't projected on, so their neighbours' counts and shares take in part of that weight.", "The remaining notes are on the crystal's structure and ground state.", "The crystal lies 30 meV per atom above another structure of this formula, one built by analogy with a form of Na₃ScF₆, in space group P2_1/c."]}, "run_times": {"this_property": ["Our DFT code, r²SCAN single point with density of states (10 atoms, 5×5×5 k-mesh, 11×11×11 k-mesh for the density of states): 6 s on 16 vCPUs (AMD EPYC)."]}}